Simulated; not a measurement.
{"formula": "AgBi2CuO2S2", "space_group": "P-4m2", "property": "piezoelectric response", "method": {"name": "r²SCAN, from the Berry phases and stresses of strained cells, the Born charges and the vibrations at Γ, at 0 K", "program": "dft", "known_error": "In our tests of r²SCAN on three crystals like wurtzite, d₃₃ was 2 to 20% from the measured one, and a soft crystal's coefficients, or those whose electrons' and atoms' parts largely cancel, can be much further off."}, "notes": ["The values leave out spin–orbit coupling.", "The remaining notes are on the crystal's structure and ground state.", "r²SCAN binds monovalent Cu in oxides too weakly against divalent Cu and the metal, by about 0.1 eV for each Cu atom in our test against measurement. So it makes Cu₂O unstable against CuO and Cu, though the real one is stable.", "The ground state's two gaps alone don't show whether spin–orbit coupling has inverted the bands.", "r²SCAN puts Cu's and Ag's filled d levels too high, so such a compound's gap is typically 0.6 to 1.1 eV too narrow, and can close.", "With spin–orbit coupling a gap in r²SCAN is usually too narrow, unless the bands are inverted, so it needn't be nearer the real one than the gap without."], "values": {"largest_longitudinal_e_C_per_m2": null, "largest_longitudinal_d_pC_per_N": null, "largest_shear_d_pC_per_N": null, "size_of_hydrostatic_d_pC_per_N": null, "largest_longitudinal_g_mV_m_per_N": null, "largest_thickness_coupling_k2_percent": null, "largest_shear_thickness_coupling_k2_percent": null, "largest_clamped_film_e31f_C_per_m2": null, "largest_harvesting_figure_GPa": null, "e_C_per_m2": null, "d_pC_per_N": null}, "structure": {"cell": {"a": 3.895, "c": 8.968}, "sites": [["Ag", "1a", 0, 0, 0], ["Bi", "2g", 0, 0.5, 0.3595], ["Cu", "1b", 0.5, 0.5, 0], ["O", "1c", 0.5, 0.5, 0.5], ["O", "1d", 0, 0, 0.5], ["S", "2g", 0, 0.5, 0.8153]], "relaxed_in": "r²SCAN", "starting_structure": "a calculated one from the Open Quantum Materials Database"}, "ground_state": {"method": "r²SCAN", "program": "dft", "energy_above_hull_meV_per_atom": 38, "magnetic_order": "none"}, "notes_on_the_results": {"notes": ["No reliable coefficients were found. A vibration at Γ is imaginary, at 96i cm⁻¹, so in r²SCAN the crystal would distort, unless zero-point motion or heat holds it. The response to a strain is given only at a minimum. That vibration's kinetic energy is 72% S and 13% Cu. Moving the atoms along the vibration at 96i cm⁻¹ would lower the space group to Pm or C2, or further, depending on how its components are combined."]}, "run_times": {"this_property": ["r²SCAN DFPT Γ-point phonons, permittivity and Born charges with their ground state (8 atoms, 192 k-points, further k-points of its own for the field's response): 60 s on 16 vCPUs (Intel Xeon)."]}}